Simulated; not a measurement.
{"formula": "CeWO4Cl", "space_group": "P-1", "property": "relaxed structure and ground state", "method": {"name": "RPBE", "program": "dft", "in_general": "The crystal is relaxed with density functional theory in a plane-wave PAW code, using RPBE, a GGA functional, with spin. DFT starts from a learned potential's guess (PET-MAD or PET-OMat) where that lies near the starting structure, and from the starting structure too where the guess goes far. A few collinear magnetic orders are tried wherever a moment survives, and the relaxation keeps the starting symmetry unless such an order lowers it. All this is at 0 K, for perfectly ordered crystals, without zero-point energy, spin–orbit coupling, a Hubbard U or long-range dispersion forces."}, "notes": ["Ce's 4f electrons are in the valence. Functionals often place such levels poorly, and we haven't tested RPBE on them."], "caution": "Some of these results are doubtful; see the notes after them.", "values": {"volume_Å3_per_atom": 17.35, "density_g_per_cm3": 5.79, "formation_energy_eV_per_atom": -2.452, "band_gap_eV": 0.25, "least_direct_gap_eV": 0.25, "magnetic_order": "ferrimagnetic", "net_spin_moment_μB_per_formula_unit": 0.75, "largest_atomic_spin_moment_μB": 0.93}, "structure": {"cell": {"a": 6.182, "b": 7.828, "c": 20.516, "alpha": 100.97, "beta": 94.29, "gamma": 90.01}, "sites": [["Ce", "2i", 0.1591, 0.4275, 0.1082], ["Ce", "2i", 0.1661, 0.1813, 0.6084], ["Ce", "2i", 0.2575, 0.9322, 0.1122], ["Ce", "2i", 0.267, 0.6794, 0.6115], ["W", "2i", 0.2602, 0.0116, 0.325], ["W", "2i", 0.2661, 0.5113, 0.3234], ["W", "2i", 0.2667, 0.3113, 0.8243], ["W", "2i", 0.2755, 0.811, 0.8238], ["O", "2i", 0.006, 0.5253, 0.3641], ["O", "2i", 0.0131, 0.0933, 0.3654], ["O", "2i", 0.0141, 0.8368, 0.8635], ["O", "2i", 0.0199, 0.2708, 0.8655], ["O", "2i", 0.1961, 0.7874, 0.3321], ["O", "2i", 0.205, 0.5431, 0.8317], ["O", "2i", 0.2316, 0.4863, 0.2362], ["O", "2i", 0.2459, 0.2374, 0.7374], ["O", "2i", 0.2462, 0.9952, 0.2376], ["O", "2i", 0.247, 0.751, 0.736], ["O", "2i", 0.3358, 0.2899, 0.3355], ["O", "2i", 0.344, 0.0447, 0.8368], ["O", "2i", 0.4513, 0.6607, 0.1384], ["O", "2i", 0.4573, 0.2379, 0.1402], ["O", "2i", 0.4612, 0.9774, 0.6356], ["O", "2i", 0.4638, 0.4052, 0.6418], ["Cl", "2i", 0.223, 0.8719, 0.4976], ["Cl", "2i", 0.2265, 0.6247, 0.9983], ["Cl", "2i", 0.2428, 0.123, 0.0042], ["Cl", "2i", 0.2496, 0.3801, 0.504]], "relaxed_in": "RPBE", "starting_structure": "a measured one from the Crystallography Open Database", "before_relaxation": {"space_group": "Pc", "cell": {"a": 19.606, "b": 5.895, "c": 7.801, "beta": 101.47}, "sites": [["Ce", "2a", 0, 0.0523, 0], ["Ce", "2a", 0.2076, 0.447, 0.8499], ["Ce", "2a", 0.5, 0.0542, 0.7458], ["Ce", "2a", 0.7077, 0.4475, 0.1028], ["W", "2a", 0.2817, 0.0029, 0.1087], ["W", "2a", 0.4254, 0.4984, 0.9294], ["W", "2a", 0.7819, 0.0014, 0.9141], ["W", "2a", 0.9262, 0.497, 0.7389], ["O", "2a", 0.2398, 0.276, 0.586], ["O", "2a", 0.2408, 0.2702, 0.1498], ["O", "2a", 0.2746, 0.0764, 0.8788], ["O", "2a", 0.335, 0.494, 0.9282], ["O", "2a", 0.3714, 0.008, 0.673], ["O", "2a", 0.4269, 0.4361, 0.705], ["O", "2a", 0.47, 0.243, 0.0193], ["O", "2a", 0.4741, 0.2338, 0.4542], ["O", "2a", 0.7403, 0.2711, 0.8424], ["O", "2a", 0.7413, 0.2776, 0.3952], ["O", "2a", 0.7705, 0.0649, 0.1379], ["O", "2a", 0.834, 0.487, 0.669], ["O", "2a", 0.8715, 0.028, 0.4291], ["O", "2a", 0.9343, 0.4565, 0.9679], ["O", "2a", 0.9731, 0.239, 0.2623], ["O", "2a", 0.9741, 0.2463, 0.7056], ["Cl", "2a", 0.0917, 0.4903, 0.0445], ["Cl", "2a", 0.1145, 0.0108, 0.8077], ["Cl", "2a", 0.5919, 0.4882, 0.7957], ["Cl", "2a", 0.615, 0.0153, 0.0579]]}}, "measured": ["The calculation began from the structure of COD 7714752 (Jiao et al., Dalton Transactions, 2023, doi:10.1039/d3dt03640e)."], "notes_on_the_results": {"notes": ["Relaxed CeWO₄Cl: space group P-1, 56 atoms in the primitive cell, 17.35 Å³ per atom, 5.79 g/cm³", "The crystal began in space group Pc with 56 atoms in the primitive cell, and lost some of that symmetry.", "Neighbours: Ce1 and Ce2 have 6 O at 2.49 to 2.64 Å and 3 Cl at 2.95 to 3.09 Å. Ce3 and Ce4 have 6 O at 2.46 to 2.64 Å and 2 Cl at 2.89 to 3.01 Å [1 more Cl at 3.74 to 3.81 Å]. W1, W2, W3 and W4 have 5 O (4 at 1.76 to 1.86 and 1 at 2.18 to 2.20 Å). O1, O2, O3, O4, O13, O14, O15 and O16 have 1 W at 1.83 to 1.86 Å and 2 Ce at 2.46 to 2.64 Å. O5, O6, O11 and O12 have 2 W (1 at 1.83 to 1.84 and 1 at 2.18 to 2.20 Å) (151 to 154° apart) and 1 Ce at 2.60 to 2.64 Å. O7, O8, O9 and O10 have 1 W at 1.76 to 1.77 Å and 1 Ce at 2.52 to 2.61 Å. Cl1 and Cl2 have 3 Ce at 3.01 to 3.09 Å. Cl3 and Cl4 have 2 Ce at 2.89 to 2.96 Å (85° apart). The shortest Ce–W distance is 3.52 Å, W–W 3.91 Å and Ce–Ce 3.94 Å.", "DFT ends in this structure from the starting structure. From a learned potential's guess it ends with 29 of the 56 atoms over 0.15 Å from their places here, by up to 0.41 Å for W, in a cell that is strained by up to 4%. That is 104 meV higher for all 56 atoms together, though on another k-mesh.", "Formation energy: −2.452 eV per atom, from fcc Ce (space group Fm-3m), bcc W (space group Im-3m), O₂ molecules and Cl₂ molecules.", "Magnetism: undecided, since the states that were compared may fill their orbitals differently. The results here are for the one that ends lowest, which is ferrimagnetic, with a net moment of 0.75 μB per formula unit (μ₀M = 0.072 T). Spins are opposed in half of the Ce2–Ce4 pairs at 3.94 Å and in none of the Ce1–Ce3 pairs at 3.94 Å. The moments within atomic spheres, whose radii are about 0.4 of each atom's shortest bond and so grow with it, are Ce2 ±0.93, Ce4 0.93, Ce1 0.93, Ce3 0.93 μB.", "This is the lowest state found from 70 collinear starts. On the structure relaxed from parallel spins, rougher runs with fewer k-points give the states these energies in meV per Ce, by the share of Ce–Ce pairs that are opposed: none at 3.97 Å, none at 5.33 Å and all at 6.43 Å, −9.3; none at 3.97 Å, half at 5.33 Å and half at 6.43 Å, −9.2; none at 3.97 Å, all at 5.33 Å and all at 6.43 Å, −9.1; this order (1/4 at 3.97 Å, 1/4 at 5.33 Å and 1/4 at 6.43 Å), −8.8; all at 3.97 Å, all at 5.33 Å and all at 6.43 Å, −7.3; parallel, 0. With each relaxed and with the full k-points, this state lies 10.6 meV per Ce below parallel spins. The order that is lowest in the list ends 10.8 meV per Ce above this one. The list leaves out further states, from −8.2 up.", "In our runs on such 4f spins, the parallel order and the best opposed one mostly lie within a few meV, so a difference this large probably comes from another filling of the 4f orbitals. It isn't counted as a coupling of the spins, and the order is in doubt.", "Band gap (RPBE): 0.25 eV, direct, at the zone-boundary point k = (0, 0, 0.5). Both edges belong to the majority spin. Here k is in the reciprocal axes of the conventional cell."], "on_the_method": {"caveats": ["In our runs on such 4f spins, the parallel order and the best opposed one mostly lie within a few meV, so a difference this large probably comes from another filling of the 4f orbitals. It isn't counted as a coupling of the spins, and the order is in doubt."]}}, "run_times": {"this_calculation": ["The learned potential PET-MAD, first guess at the structure, which DFT may not use (56 atoms): 25 s on 4 vCPUs (AMD EPYC).", "RPBE single point, 128 runs: from 26 s (56 atoms, 18 k-points, light settings) to 95 min (56 atoms, 18 k-points, spin-polarised, light settings) on 16 vCPUs, summing to 49 h.", "RPBE single point, 15 runs (spin-polarised): from 4.7 min (112 atoms, 12 k-points, light settings) to 15 h (112 atoms, 24 k-points) on 32 vCPUs, summing to 27 h.", "RPBE relaxation, 5 runs (56 atoms, spin-polarised): from 36 min (24 k-points, 16 steps) to 66 min (50 k-points, 19 steps) on 16 vCPUs, summing to 3.9 h.", "RPBE relaxation, 5 runs (spin-polarised): from 36 min (56 atoms, 24 k-points, 5 steps) to 3.8 h (112 atoms, 16 k-points, 6 steps) on 32 vCPUs, summing to 8.7 h.", "RPBE single point, with its SCF unconverged, 14 runs (spin-polarised): from 11 min (112 atoms, 12 k-points, light settings) to 3.8 h (112 atoms, 24 k-points) on 16 vCPUs, summing to 12 h.", "RPBE relaxation, with its SCF unconverged, 6 runs (spin-polarised): from 9.6 min (56 atoms, 24 k-points) to 3.7 h (112 atoms, 16 k-points) on 16 vCPUs, summing to 6.4 h.", "RPBE single point, out of memory (112 atoms, 30 k-points, spin-polarised): 4 s on 32 vCPUs (Intel Xeon).", "RPBE relaxation, out of memory (112 atoms, 16 k-points, spin-polarised): 5 s on 32 vCPUs (Intel Xeon).", "RPBE relaxation, unconverged (56 atoms, 24 k-points, spin-polarised, 30 steps): 4.1 h on 32 vCPUs (Intel Xeon).", "RPBE single point with band energies, with its SCF unconverged, 6 runs (56 atoms, 50 k-points, spin-polarised): from 18 min (bands at 102 k-points) to 1.9 h (bands at 24 k-points) on 16 vCPUs, summing to 6.0 h.", "RPBE single point with band energies, 3 runs (56 atoms, 50 k-points, spin-polarised): from 32 min (bands at 24 k-points) to 86 min (bands at 102 k-points) on 32 vCPUs, summing to 3.0 h.", "Together these used 2603 vCPU-hours."]}}